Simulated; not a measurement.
{"formula": "MoRh5Pt2", "space_group": "Pbam", "property": "electric field gradients and quadrupole couplings", "method": {"name": "r²SCAN", "program": "dft", "known_error": "These runs use's own PAW data, which differ from the ground state's."}, "notes": ["The gradients are for atoms at rest. Vzz is the tensor's principal value of largest size. A coupling is the size of eQVzz/h, for the isotope's tabulated quadrupole moment Q (Stone, IAEA, INDC(NDS)-0833, 2021). A site's number counts its element's sites in the structure's order.", "Spin–orbit coupling is left out, which can move the gradients at and beside Pt. In our tests it moved some heavy elements' by next to nothing, and Bi's in Bi₂Se₃ by over half.", "We haven't compared a gradient at Pt with measurement, so the known error doesn't cover it."], "caution": "Some of these results are doubtful; see the notes after them.", "structure": {"cell": {"a": 5.412, "b": 10.911, "c": 3.867}, "sites": [["Mo", "2a", 0, 0, 0], ["Rh", "2c", 0, 0.5, 0], ["Rh", "4g", 0.0037, 0.2425, 0], ["Rh", "4h", 0.242, 0.8778, 0.5], ["Pt", "4h", 0.2469, 0.6239, 0.5]], "relaxed_in": "r²SCAN", "starting_structure": "a calculated one from the Alexandria database"}, "values": {"sites": {"Mo": {"Vzz_1e21_V_per_m2": 3.49, "asymmetry": 0.53, "isotope": "95Mo", "quadrupole_coupling_size_MHz": 1.86, "highest_NQR_line_MHz": 0.531}, "Rh1": {"Vzz_1e21_V_per_m2": 2.88, "asymmetry": 0.33}, "Rh2": {"Vzz_1e21_V_per_m2": -1.25, "asymmetry": 0.22}, "Rh3": {"Vzz_1e21_V_per_m2": -1.43, "asymmetry": 0.51}, "Pt": {"Vzz_1e21_V_per_m2": -1.87, "asymmetry": 0.57, "Vzz_axis": "at 75° to its shortest bond (to Rh)"}}}, "ground_state": {"method": "r²SCAN", "program": "dft", "energy_above_hull_meV_per_atom": 43, "magnetic_order": "none"}, "notes_on_the_results": {"notes": ["By Löwdin's projections in the DFT code, Pt's d orbitals hold 8.80 electrons, and dxy + dx²−y² − (dxz + dyz)/2 − dz² is −0.01, with z along the axis of Vzz. These counts move charge from anions to cations, so they compare only between sites with like neighbours, and to about 0.03 electron. A positive imbalance makes Vzz more positive, but uneven p orbitals, which aren't counted, often outweigh it.", "The gradient at Pt is what is left of large parts that cancel.", "At Mo, Rh1, Rh2 and Rh3, a coarser mesh of k-points may change the gradient by up to a quarter, or by 0.04 × 10²¹ V/m² where it is small."]}, "run_times": {"this_property": ["r²SCAN single point with electric field gradients (16 atoms, 840 k-points): 3.3 min on 4 vCPUs (Intel Xeon).", "r²SCAN single point with electric field gradients on a coarser k-mesh as a check (16 atoms, 420 k-points): 1.8 min on 4 vCPUs (Intel Xeon).", "r²SCAN single point (16 atoms, 420 k-points): 19 s on 16 vCPUs (AMD EPYC).", "Together these used 26 vCPU-minutes."]}}